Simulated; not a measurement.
{"formula": "KSbSe2", "space_group": "P2/c", "property": "relaxed structure and ground state", "method": {"name": "BEEF-vdW", "program": "VASP 6.6.1", "in_general": "The crystal is relaxed with density functional theory in VASP, a plane-wave PAW code, using BEEF-vdW, a nonlocal van der Waals functional that was trained on molecules, solids and surfaces, with spin. DFT starts from a learned potential's guess (PET-MAD or PET-OMat) where that lies near the starting structure, and from the starting structure too where the guess goes far. A few collinear magnetic orders are tried wherever a moment survives, and the relaxation keeps the starting symmetry unless such an order lowers it. All this is at 0 K, for perfectly ordered crystals, without zero-point energy, spin–orbit coupling or a Hubbard U. VASP gives the energies, forces and stresses, and our own optimiser moves the atoms and the cell, with the stress corrected for the finite cutoff."}, "structure": {"cell": {"a": 6.724, "b": 6.659, "c": 13.668, "beta": 112.76}, "sites": [["K", "4g", 0.1335, 0.237, 0.1205], ["Sb", "4g", 0.4207, 0.3003, 0.8788], ["Se", "4g", 0.2114, 0.2705, 0.6437], ["Se", "4g", 0.3736, 0.3098, 0.3859]], "relaxed_in": "BEEF-vdW", "starting_structure": "a measured one from the Crystallography Open Database", "before_relaxation": {"space_group": "P-1", "cell": {"a": 6.445, "b": 6.45, "c": 12.481, "alpha": 99.25, "beta": 99.44, "gamma": 103.16}, "sites": [["K", "2i", 0.0637, 0.3241, 0.1536], ["K", "2i", 0.4159, 0.7264, 0.5868], ["Sb", "2i", 0.0792, 0.1955, 0.6512], ["Sb", "2i", 0.4912, 0.7759, 0.086], ["Se", "2i", 0.0631, 0.2142, 0.4057], ["Se", "2i", 0.1036, 0.2157, 0.8792], ["Se", "2i", 0.4758, 0.8173, 0.8646], ["Se", "2i", 0.4909, 0.2526, 0.6762]]}}, "values": {"volume_Å3_per_atom": 35.27, "density_g_per_cm3": 3.75, "formation_energy_eV_per_atom": -0.739, "band_gap_eV": 1.22, "least_direct_gap_eV": 1.33, "magnetic_order": "none"}, "measured": ["The calculation began from the structure of COD 7221206 (Zeitschrift für Naturforschung B 32, 1346, 1977)."], "notes_on_the_results": {"notes": ["Relaxed KSbSe₂: space group P2/c, 16 atoms in the primitive cell, 35.27 Å³ per atom, 3.75 g/cm³", "The crystal began in space group P-1 with 16 atoms in the primitive cell, and ended within 0.03 Å of this higher symmetry.", "Neighbours: K has 6 Se at 3.32 to 3.46 Å [KSe₆ octahedron, angles 73 to 105°]. Sb has 4 Se (2 at 2.62 and 2 at 2.97 Å, the nearest two 102° apart) [SbSe₄, with angles of 87 to 177°]. Se1 has 2 Sb at 2.62 and 2.97 Å (93° apart) and 3 K (1 at 3.32, 1 at 3.42 and 1 at 3.46 Å). Se2 has 2 Sb at 2.62 and 2.97 Å (93° apart) and 3 K (1 at 3.38, 1 at 3.39 and 1 at 3.41 Å).", "DFT ends in this structure from a learned potential's guess, which lay near the starting structure.", "Formation energy: −0.739 eV per atom, from bcc K (space group Im-3m), rhombohedral Sb (space group R-3m) and trigonal Se (space group P3_121).", "Magnetism: no moments survive from a start with parallel spins.", "Band gap (BEEF-vdW): 1.22 eV, indirect, from the zone-boundary point k = (0, 0.5, 0) to the zone-boundary point k = (0.5, 0.5, 0). The least direct gap is 1.33 eV, at the zone-boundary point k = (0.5, 0.5, 0). Here k is in the reciprocal axes of the conventional cell."]}, "run_times": {"this_calculation": ["VASP, BEEF-vdW single point (16 atoms, 12 k-points, spin-polarised, light settings): 2.0 min on 32 vCPUs (AMD EPYC).", "The learned potential PET-OMat, finite-difference Hessian to precondition DFT's relaxation, 3 runs (16 atoms): 9 to 13 s each on 4 vCPUs (AMD EPYC), summing to 31 s.", "VASP, BEEF-vdW relaxation, 3 runs (16 atoms): from 5.2 min (12 k-points, 4 steps) to 20 min (12 k-points, 15 steps) on 32 vCPUs (AMD EPYC), summing to 35 min.", "VASP, BEEF-vdW single point with band energies (16 atoms, 18 k-points, bands at 103 k-points): 9.9 min on 32 vCPUs (AMD EPYC).", "Together these used 25 vCPU-hours."]}}